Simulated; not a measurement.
{"step": "Ta(CH3)3Cl2* → Ta(CH2)(CH3)2Cl2* + H*", "face": "TaSi₂(10-12)", "about": "Part of a network of reactions for the thermal atomic layer deposition of TaSi2 on itself. The slab was cut from the crystal at rev-vdW-DF2's lattice (a = 4.800, c = 6.586 Å), and is 7.6 Å thick, with its lowest 52% of atoms held and Si outermost. In rev-vdW-DF2 it had the lowest surface energy of 24 endings of 6 low-index faces that aren't polar, each in its smallest cell, at chemical potentials midway between those of the film's equilibria with its two neighbouring solids. In rev-vdW-DF2's tests of this slab with Cl, CO and an adatom, a finer k-mesh than the energies' moved an energy of adsorption by up to 0.009 eV (0.6%), a wider cell (where the site was the same) by 0.01 eV (0.7%), and more held layers by 0.06 eV (3.8%), where the percentages are of those energies' mean size.", "method": "Plane-wave PAW DFT in our DFT code. rev-vdW-DF2 made the structures and vibrations, from starts that learned potentials proposed, and r²SCAN+rVV10, optB88-vdW and RPBE are single points on those structures. optB88-vdW is close kin to rev-vdW-DF2, so their agreement shows little, and RPBE has no dispersion, so it binds large fragments too weakly. A star marks what is adsorbed. Each fragment is alone in its cell on a clean face, where a film that grows is crowded and rough. Energies are electronic, with no zero-point energy unless they say so. The slab is Ta27Si60, with its lowest 45 atoms held, in a cell of 1.53 nm² by 25 Å, with a dipole correction. Its k-mesh is 2×2 shifted for structures and 3×3 shifted for energies, which are extrapolated from a Gaussian smearing of 0.2 eV. Each energy had a search for lower electronic states. rev-vdW-DF2's also tested for a magnet, and the other methods have spin only where it found one. Wavenumbers are with the slab held still, so by the reduced mass the stretch of a bond to one of its atoms is too low, by up to about half where that atom is much the lighter. Reactants and products are each at their lowest found, and apart, from runs that aren't among those timed here. For a metal complex that any cycle doses, a whole silane, H2, O2, O3 and N2O, that is only among the forms in which it lands from the gas. Free molecules and solids were relaxed in rev-vdW-DF2 too, in cells and meshes of their own, and each method has one cutoff for them and the slab. Atoms count as bonded within 1.22 times the sum of their covalent radii plus 0.1 Å, and hollows of different stacking aren't told apart.", "search": "The learned potential PET-MAD began 18 scans and 40 guesses with the bonds half made, and refined the lowest, which it also tried at 24 other places. Another learned potential climbed from 32 copies of the lowest tops. DFT tried 2 of the lowest paths, and a lower one may exist. Moves between sites and conformers are taken to be faster than the step. One calculator jumped between all these structures, which is the likely cause of any warning on its trajectory's energy.", "known_errors": ["Against 15 barriers of small molecules on Ru, Rh, Ir and NiAl, derived from measurements (three are those of functionals that match molecular beams, one of them RPBE), the mean absolute error was 0.41 eV (46% of the mean size) in rev-vdW-DF2, 0.50 (55%) in r²SCAN+rVV10, 0.35 (39%) in optB88-vdW and 0.16 (18%) in RPBE. On average rev-vdW-DF2 put the 7 from the gas 0.56 eV (77%) too low, the 5 splittings on the surface 0.29 eV (31%) too low and the 3 recombinations 0.28 eV (22%) too high. In rev-vdW-DF2, 29 differences between them of over 0.2 eV (0.87 on average) were 58% off, and 86% had the right sign. So rev-vdW-DF2 missed our pass mark (0.2 eV and 25%, with differences under 50% off and 85% right in sign). RPBE met it. Trends between faces are barely tested. No measured case had a halogen, a precursor or a large ligand, or was on Mo or a silicide.", "In all 26 whole reactions that were checked against tabulated enthalpies (of metal halides, carbonyls and RuO₄), all four methods put the way from the gaseous precursor to the film too far uphill, by a mean 1.6 to 1.9 eV a molecule (47% to 57% of the mean size). Their spread doesn't show this error, and how it's shared among the steps is unknown.", "A random 162 steps were searched again on PET-MAD alone, about three times as hard and from another seed. In rev-vdW-DF2 its top was over 0.1 eV lower (about 14% of a typical barrier) in 24, and that much higher in 11. Only 10 of the lower ones were converged saddles that lead to the products, and those were at most 0.5 eV lower.", "As a test of the program alone, VASP made r²SCAN+rVV10 single points on the same structures for 1099 steps of smaller fragments without spin. Its barriers differed from our DFT code's by a mean 0.004 eV (0.6% of their mean size), and by at most 0.03."], "outcome": "The top is a saddle that was converged on DFT's forces, with a negative curvature along its mode. DFT relaxations from its two sides gave the structures before and after it. Those could stop at 0.05 eV/Å, so either may be a shelf and no true minimum.", "top_above_the_reactants_eV": {"rev-vdW-DF2": 0.52, "r²SCAN+rVV10": 0.57, "optB88-vdW": 0.53, "RPBE": 0.55, "range": "0.05 eV, 9% of their mean size (0.05 eV without RPBE)"}, "top_above_the_free_molecule_eV": {"rev-vdW-DF2": -0.72, "r²SCAN+rVV10": -0.69, "optB88-vdW": -0.55, "RPBE": 1.43, "range": "2.15 eV, 254% of their mean size (0.17 eV without RPBE)", "signs": "differ, but only by RPBE's"}, "reaction_energy_eV": {"rev-vdW-DF2": -0.58, "r²SCAN+rVV10": -0.77, "optB88-vdW": -0.47, "RPBE": -0.82, "range": "0.35 eV, 53% of their mean size (0.30 eV without RPBE)", "signs": "agree"}, "rates": {"about": "By transition-state theory, at kT/h over the highest in free energy of the top and the two sides, with no tunnelling, diffusion or count of equivalent paths. Where two fragments meet, a constant is per site, and is to be multiplied by both coverages. The adsorbate's atoms vibrate harmonically on a rigid slab, with imaginary modes and those under 50 cm⁻¹ raised to that, which understates the entropy of what is loosely bound.", "°C": [200, 300, 400], "forward": {"rev-vdW-DF2_zero_point_change_to_the_top_eV": -0.15, "rev-vdW-DF2_prefactor_over_the_top_at_300_°C_per_s": "8.4e+12", "log10_rate_constant_per_s": {"rev-vdW-DF2": [8.8, 9.6, 10.2], "r²SCAN+rVV10": [8.3, 9.2, 9.8], "optB88-vdW": [8.8, 9.5, 10.1], "RPBE": [8.5, 9.3, 9.9], "range": [0.5, 0.4, 0.4], "range_without_RPBE": [0.5, 0.4, 0.4]}}, "backward": {"rev-vdW-DF2_zero_point_change_to_the_top_eV": 0.02, "rev-vdW-DF2_prefactor_over_the_top_at_300_°C_per_s": "2.9e+12", "log10_rate_constant_per_s": {"rev-vdW-DF2": [0.5, 2.6, 4.1], "r²SCAN+rVV10": [-2.0, 0.5, 2.3], "optB88-vdW": [1.5, 3.5, 4.9], "RPBE": [-2.4, 0.3, 2.1], "range": [3.9, 3.2, 2.8], "range_without_RPBE": [3.5, 3.0, 2.6]}}, "from_the_gas": {"about": "Of an ideal gas that is trapped at every collision, and then either leaves or takes this step, on 15 sites a nm².", "collisions_per_site_and_s_at_10_Pa": [4700.0, 4300.0, 3900.0], "log10_chance_per_collision": {"rev-vdW-DF2": [-0.5, -1.7, -2.6], "r²SCAN+rVV10": [-0.8, -2.0, -2.9], "optB88-vdW": [-2.1, -3.2, -3.9], "RPBE": [-23.3, -20.6, -18.7], "range": [22.8, 18.9, 16.1], "range_without_RPBE": [1.6, 1.5, 1.3]}}}, "in_rev-vdW-DF2": {"apart": {"Ta(CH3)3Cl2*": "Ta to 3 Si and 3 Ta; C to 1 Si; C to 1 Ta; H to 1 Ta; Cl to 1 Ta (×2)", "Ta(CH2)(CH3)2Cl2*": "Ta to 5 Si and 2 Ta; C to 1 Si and 1 Ta; H to 1 Ta (×2); C to 1 Ta; Cl to 1 Si (×2)", "H*": "H to 1 Si and 1 Ta"}, "along_the_path": {"before": {"eV_against_the_top_on_the_structures_mesh": -0.43, "parting_C6–H7_Å": 1.15, "bonded": "Ta to 3 Si and 3 Ta; C to 1 Ta; H to 1 Ta; C to 1 Si; Cl to 1 Ta (×2)"}, "top": {"eV_against_the_top_on_the_structures_mesh": 0.0, "parting_C6–H7_Å": 1.7, "bonded": "Ta to 3 Si and 3 Ta; C to 1 Ta; H to 1 Si and 1 Ta; C to 1 Si; Cl to 1 Ta (×2)"}, "after": {"eV_against_the_top_on_the_structures_mesh": -0.04, "parting_C6–H7_Å": 2.05, "bonded": "Ta to 3 Si and 3 Ta; C to 1 Ta; H to 1 Si and 1 Ta; C to 1 Si; Cl to 1 Ta (×2)"}}, "at_the_top": {"bonds_to_the_slab_Å": {"Ta1–Si(s)": [2.54, 2.56, 3.19], "Ta1–Ta(s)": [3.26, 3.31, 3.49], "C6–Ta(s)": [2.43], "H7–Si(s)": [1.77], "H7–Ta(s)": [1.95], "C10–Si(s)": [1.96], "Cl14–Ta(s)": [2.57], "Cl15–Ta(s)": [2.59]}, "own_bonds_Å": {"Ta1–C2": 2.22, "Ta1–C6": 2.17, "Ta1–C10": 2.66, "Ta1–H13": 2.27, "Ta1–Cl14": 2.48, "Ta1–Cl15": 2.61}, "bader_charge_e": -1.45, "bader_charges_e": {"Ta1": 1.7, "C2": -0.4, "C6": -0.66, "C10": -0.69, "Cl14": -0.59, "Cl15": -0.62}, "work_function_eV": {"clean": 4.94, "with_it": 4.77}, "d_band_centre_of_the_bonded_atoms_when_clean_eV": 0.61, "largest_move_of_a_slab_atom_Å": 0.39, "wavenumbers_cm-1": "664i 81 102 110 115 128 151 181 190 210 229 239 249 259 292 312 349 410 458 468 528 550 615 650 692 712 734 891 945 1173 1236 1332 1343 1352 1388 1393 1400 2843 2912 2933 2962 2986 3003 3016 3036", "structure_Å": "Ta1 0.00 0.00 1.29; C2 -0.14 -0.21 3.49; H3 -1.13 -0.07 3.94; H4 0.59 0.42 4.03; H5 0.14 -1.27 3.66; C6 0.81 2.01 1.41; H7 1.29 3.36 0.50; H8 1.74 2.09 1.99; H9 0.08 2.72 1.83; C10 -2.10 1.60 1.56; H11 -2.05 2.69 1.71; H12 -3.14 1.23 1.61; H13 -1.58 1.15 2.43; Cl14 2.36 -0.47 1.88; Cl15 -2.22 -1.35 1.48; Si(s) 0.24 -0.32 -1.88; Ta(s) 1.07 2.14 -1.00; Ta(s) -2.11 -1.43 -1.10; Ta(s) 2.50 -0.71 -0.68; Si(s) -1.51 1.35 -0.29; Si(s) 0.27 -2.18 0.01; Si(s) 1.98 4.70 -0.43"}}, "notes": ["In RPBE the reactant lies above the free molecule at this structure, so that method's rates here mean little."], "run_times": ["a search for a fragment's poses with the learned potential PET-MAD (102 atoms): 1,146 s on 16 vCPUs (AMD EPYC).", "a search for a step's saddles with the learned potential PET-MAD (102 atoms): 1,186 s on 16 vCPUs (Intel Xeon).", "rev-vdW-DF2 search for a saddle and its ends in our DFT code, with the learned potential PET-MAD choosing the steps (102 atoms): 716 s on 16 vCPUs (AMD EPYC).", "rev-vdW-DF2 relaxation of a slab in our DFT code (87 atoms): 36 s on 16 vCPUs (AMD EPYC).", "rev-vdW-DF2 single point on a slab in our DFT code, with a search for lower electronic states, 3 runs (87 to 102 atoms): 24 to 328 s each on 16 vCPUs (AMD EPYC).", "r²SCAN+rVV10 single point on a slab in our DFT code, with a search for lower electronic states, 2 runs (87 to 102 atoms): 135 to 673 s each on 16 vCPUs (AMD EPYC, Intel Xeon).", "optB88-vdW single point on a slab in our DFT code, with a search for lower electronic states, 2 runs (87 to 102 atoms): 43 to 85 s each on 16 vCPUs (AMD EPYC).", "RPBE single point on a slab in our DFT code, with a search for lower electronic states, 2 runs (87 to 102 atoms): 48 to 51 s each on 16 vCPUs (AMD EPYC).", "searches for saddles and their ends with a learned potential, and not DFT (102 atoms): 8 s on one shared H100.", "rev-vdW-DF2 force constants of an adsorbate by finite differences in our DFT code, 3 runs (102 atoms): 681 to 927 s each on 16 vCPUs (AMD EPYC, Intel Xeon)."]}